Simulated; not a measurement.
{"formula": "ZrCoCu", "space_group": "Cmcm", "property": "magnetic ground state among collinear orders", "method": {"name": "r²SCAN", "program": "dft", "known_error": "On metals of V to Ni other than oxides and halides in our tests, it told rightly whether a magnet has a net moment or is an antiferromagnet in 82 of 96, made strong magnets' net moments 14% too large on average, and gave moments to 13 of 22 that have no magnetic order. Its competing phases and elements may have used any of our builds. Put on one zero, their energies agreed within 0.13 meV per atom in nine of ten, but about one magnetic run in fifty ended in another state."}, "notes": ["r²SCAN puts the magnetic metals Cr, Fe and Co too low in energy beside many of their compounds, so one that has been made can seem unstable, most of all where that element is among its competing phases."], "structure": {"cell": {"a": 3.949, "b": 8.858, "c": 4.962}, "sites": [["Zr", "4c", 0, 0.2953, 0.25], ["Co", "4c", 0, 0.5969, 0.25], ["Cu", "4a", 0, 0, 0]], "relaxed_in": "r²SCAN", "starting_structure": "a calculated one from the Alexandria database"}, "values": {"magnetic_order": "none", "kind_of_order_is_decided_in_this_method": true, "net_moment_μB_per_formula_unit": 0.0}, "ground_state": {"method": "r²SCAN", "program": "dft", "energy_above_hull_meV_per_atom": 90}, "notes_on_the_results": {"notes": ["No lower state came from starting with parallel or opposed spins."]}}